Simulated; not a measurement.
{"formula": "CrMnGaC", "space_group": "P6_3mc", "property": "orbital make-up of the electronic states", "method": {"name": "r²SCAN, with Löwdin's projections of the states", "program": "our DFT code", "known_error": "In our tests on 61 crystals, our DFT code and VASP agreed within 0.05 eV on a centre and 1 point on a share nine times in ten, but another choice of orbitals often changes a share by 10 to 60% of itself, and typically moves a centre by 0.1 eV, or by 0.3 for an early metal's d and 0.7 for a metal's p."}, "notes": ["Our DFT code projects the states on free atoms' orbitals, made orthogonal by Löwdin's method, and our own script averages over energy, so counts and shares are approximate.", "A shell's centre is the mean energy of the middle 80% of its filled states, over all its element's atoms, and its marks are the means around their 10% and 90% points. Its count includes its share of the bonds, so a formally empty shell has one too.", "Energies are from the Fermi level, and states are counted down to −12 eV, or −17 for Cr 3d, Ga 4s, Ga 4p and C 2p. A shell may have gaps between its marks, so its centre is a mean and needn't be a level. Weight in a distant band can pull a mark far out, and the centre too.", "Densities of states are of both spins, and are converged to about 5%, except beside narrow peaks and in dips. Those at the Fermi level are averaged over about 0.1 eV, so beside a steep edge they take in its tail.", "The rest of the states lies in shells that aren't named, such as most elements' outer s, or in no orbital, as between the atoms. Most metals' empty p shells aren't projected on, so their neighbours' counts and shares take in part of that weight.", "The remaining notes are on the crystal's structure and ground state.", "r²SCAN puts the magnetic metals Cr, Fe and Co too low in energy beside many of their compounds, so one that has been made can seem unstable, most of all where that element is among its competing phases.", "r²SCAN can give a metal moments that are too large, or that the real one lacks, and can choose the wrong order."], "values": {"filled_shells": {"Cr 3d": {"electrons_per_atom": 5.1, "centre_eV": -2.58, "lower_mark_eV": -6.7, "upper_mark_eV": -0.4}, "Mn 3d": {"electrons_per_atom": 5.6, "centre_eV": -3.05, "lower_mark_eV": -5.5, "upper_mark_eV": -1.0}, "Ga 4s": {"electrons_per_atom": 1.2, "centre_eV": -6.68, "lower_mark_eV": -9.7, "upper_mark_eV": -3.0}, "Ga 4p": {"electrons_per_atom": 2.3, "centre_eV": -3.68, "lower_mark_eV": null, "upper_mark_eV": -1.1}, "C 2p": {"electrons_per_atom": 3.3, "centre_eV": -4.93, "lower_mark_eV": -6.7, "upper_mark_eV": -2.3}}, "states_at_the_fermi_level_per_eV_per_atom": 0.26, "mean_states_per_eV_per_atom_in_ranges_from_the_fermi_level": {"−1.5 to 0 eV": 0.59, "−0.3 to 0 eV": 0.5, "0 to 0.3 eV": 0.17, "0 to 1.5 eV": 0.59}, "shares_at_the_fermi_level_percent": {"Cr 3d": 61, "Mn 3d": 16, "C 2p": 8, "Ga 4p": 8, "Ga 4s": 3, "the rest": 3}, "states_at_the_fermi_level_per_eV_per_atom_of_its_element": {"Cr 3d": 0.64, "Mn 3d": 0.17, "Ga 4s": 0.031, "Ga 4p": 0.085, "C 2p": 0.088}}, "structure": {"cell": {"a": 2.943, "c": 12.312}, "sites": [["Cr", "2b", "1/3", "2/3", 0], ["Mn", "2b", "1/3", "2/3", 0.3312], ["Ga", "2b", "1/3", "2/3", 0.6639], ["C", "2a", 0, 0, 0.4215]], "relaxed_in": "r²SCAN", "starting_structure": "a calculated one from the Open Quantum Materials Database"}, "ground_state": {"method": "r²SCAN", "program": "our DFT code", "energy_above_hull_meV_per_atom": 14, "magnetic_order": "antiferromagnetic"}, "notes_on_the_results": {"notes": ["Part of Ga 4p lies far down, among the s bands, which pull its lower mark down to −8.4 eV, so that isn't given as a value.", "Within 1.5 eV of the Fermi level the density of states, per eV and atom and averaged over about 0.1 eV, is highest (0.92) at the upper end of that range. Within 1.5 eV of the Fermi level it is lowest (0.17) at +0.20 eV."]}, "run_times": {"this_property": ["Our DFT code, r²SCAN single point with density of states (8 atoms, 588 k-points, 4,056-point k-mesh for the density of states, spin-polarised): 60 s on 16 vCPUs (AMD EPYC)."]}}